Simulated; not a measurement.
{"formula": "Cu2P8Se3Br2", "space_group": "Pbcm", "property": "band gap", "method": {"name": "HSE06, without phonons or spin–orbit coupling, but for the values that name the coupling", "program": "dft", "known_error": "In our tests on 80 compounds of Cu or Ag, HSE06 missed the measured gap by 0.35 eV on average, and was usually too narrow."}, "notes": ["Coordinates of k are in the reciprocal axes of the conventional cell."], "values": {"band_gap_eV": 2.2, "gap_type": "indirect", "valence_top_at": "Γ", "conduction_bottom_at": "zone-boundary point k = (0.5, 0, 0)", "least_direct_gap_eV": 2.28, "least_direct_gap_at": "Γ", "band_gap_with_spin_orbit_eV": 2.19}, "structure": {"cell": {"a": 8.744, "b": 11.975, "c": 13.778}, "sites": [["Cu", "4d", 0.0107, 0.1271, 0.25], ["Cu", "4d", 0.2049, 0.4247, 0.25], ["P", "8e", 0.0858, 0.1944, 0.1088], ["P", "8e", 0.1999, 0.0639, 0.0226], ["P", "8e", 0.2526, 0.1615, 0.6118], ["P", "8e", 0.477, 0.2423, 0.58], ["Se", "4c", 0.9074, 0.25, 0], ["Se", "8e", 0.4199, 0.0765, 0.1112], ["Br", "4d", 0.0838, 0.9267, 0.25], ["Br", "4d", 0.2684, 0.6227, 0.25]], "relaxed_in": "r²SCAN+rVV10", "starting_structure": "a measured one from the Crystallography Open Database"}, "ground_state": {"method": "r²SCAN+rVV10", "program": "dft", "energy_above_hull_meV_per_atom": 0, "band_gap_eV": 1.42, "magnetic_order": "none"}, "notes_on_the_results": {"notes": ["The gap with spin–orbit coupling is HSE06's, less the 0.01 eV that the coupling takes from the gap in r²SCAN on this structure."]}, "run_times": {"this_property": ["HSE06 single point with band energies (60 atoms, 4 k-points, bands at 6 k-points): 2.1 min on 32 vCPUs (Intel Xeon).", "r²SCAN single point, 2 runs (60 atoms): 8 s (8 k-points) and 21 s (36 k-points) on 16 vCPUs (AMD EPYC).", "r²SCAN single point with band energies, 3 runs (60 atoms, 8 k-points): from 39 s (bands at 10 k-points) to 2.4 min (bands at 52 k-points) on 16 vCPUs, summing to 3.8 min.", "r²SCAN+SOC single point with band energies (60 atoms, 8 k-points, with a search for the band edges over many further k-points): 67 s on 16 vCPUs (AMD EPYC).", "Together these used 2.5 vCPU-hours.", "Of these, the runs added for a study of the band edges with spin–orbit coupling (methods run: r²SCAN, r²SCAN+SOC) used 86 vCPU-minutes.", "A calculation may also rest on runs that weren't added for it."]}}